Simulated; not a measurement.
{"material": "amorphous Zr₄₄Hf₂₅Ti₂₅Ta₆ oxide", "family": "amorphous high-κ oxides", "design": {"base": "Zr", "second": "Hf", "second_percent": 25, "third": "Ti", "third_percent": 25, "fourth": "Ta", "fourth_percent": 6, "nitrogen": 0}, "nominal_atomic_percent": {"Hf": 8.25, "O": 67.0, "Ta": 1.98, "Ti": 8.25, "Zr": 14.52}, "method": "One cell of this glass, which learned potentials quenched from the melt and DFT then relaxed. One cell's values scatter about the glass's. Springs kept the hot anions from pairing. So fast a quench leaves more disorder than a real glass has, and the composition may really crystallise or unmix. VASP then calculated the cells in r²SCAN+rVV10 at one k-point, without spin. A learned potential proposes how the ions follow a strain or a field, and directions in which it slides are pinned. That can leave one cell's modulus a fifth too high. The moduli are Voigt's averages, an upper bound. Neighbours are counted within 1.32 times the cation's usual distance to its three nearest anions, and their means are over the cations. The mean bond length averages each kind of bond's median. The formation energy is from the elements' crystals and molecules, with no correction. The electrons' responses are plain r²SCAN's. The spectrum is of independent electrons on a finer mesh, with the empty bands raised by HSE06's shift. Tauc's line is fitted where α is 30,000 to 200,000 per cm, and no gap is given where it ends well below the cells' lowest transitions. The index is at 633 nm, from ε∞ in a finite field, with that spectrum's dispersion.", "check_against_measurements": {"summary": "Against measurements on dense films and bulk glasses of oxides and oxynitrides, this method's mean error, and its root-mean-square error in a change, were: density 1% low and 5% (45 cases); Young's modulus 18% low and 21% (29 cases); index 1% high and 3% (34 cases); dielectric constant κ 3% low and 37% (76 cases); Tauc gap 13% low and 23% (31 cases, and 1 with no value). Over amorphous materials of all sorts, they were 1% high and 2% for 50 bond lengths, and 1% high and 13% for 53 coordination numbers. No formation energy or thermal conductivity was compared.", "properties": {"density": {"bar": "met", "least_change_taken_as_resolved": "12%"}, "Young's modulus": {"bar": "missed, with an error in a change of 21% (23% among films), against a bar of 11% and 64% for predicting no change", "least_change_taken_as_resolved": "26%"}, "refractive index": {"bar": "missed, with an error in a change of 4.1% among films, against a bar of 3.5% and 19% for predicting no change", "least_change_taken_as_resolved": "7%"}, "dielectric constant κ": {"bar": "missed, with an error in a change of 37% (45% among films), against a bar of 15% and 90% for predicting no change", "least_change_taken_as_resolved": "57%"}, "Tauc gap": {"bar": "missed, with an error in a change of 23%, against a bar of 9% and 39% for predicting no change", "least_change_taken_as_resolved": "26%"}, "mean bond length": {"bar": "missed, with an error in a change of 2.7% among films, against a bar of 2% and 22% for predicting no change", "least_change_taken_as_resolved": "4%"}, "mean coordination number": {"bar": "missed, with an error in a change of 13% (15% among films), against a bar of 10% and 69% for predicting no change", "least_change_taken_as_resolved": "17%"}}}, "known_limit": "In the comparison with measurements, five of nine films with much La or Zr had a calculated κ of 1.6 to 1.8 times the measured one, though two of LaLuO₃ had a third too little. So a rise in κ that comes from adding either may not be real.", "atoms_in_the_cell": {"Hf": 8, "O": 65, "Ta": 2, "Ti": 8, "Zr": 14}, "density_g_per_cm3": 6.415, "youngs_modulus_gpa": 133.635, "mean_coordination": 6.312, "mean_bond_length_angstrom": 2.089, "formation_energy_ev_per_atom": -3.554, "static_dielectric_constant": 23.009, "refractive_index": 2.23, "tauc_gap_ev": 4.2, "bulk_modulus_gpa": 99.281, "shear_modulus_gpa": 52.379, "electronic_dielectric_constant": 4.772, "hse06_gap_between_levels_at_gamma_ev": 4.1, "failures": [], "structure_from_the_learned_potential": {"cubic_cell_side_angstrom": 10.523, "positions_angstrom": {"Hf": [[6.492, 6.833, 4.345], [1.087, 10.105, 3.349], [10.466, 3.129, 8.242], [6.075, 3.076, 4.86], [10.425, 8.943, 9.793], [8.027, 7.25, 7.375], [9.274, 1.649, 0.244], [6.313, 4.003, 1.683]], "O": [[6.192, 1.783, 9.107], [3.19, 4.395, 5.399], [7.653, 5.72, 8.73], [3.992, 9.223, 5.886], [9.582, 2.955, 4.534], [5.835, 4.949, 5.374], [7.506, 2.356, 1.016], [2.715, 6.97, 6.605], [1.167, 8.738, 7.959], [10.004, 10.292, 0.85], [1.113, 7.282, 10.198], [5.089, 4.042, 7.997], [4.764, 3.354, 3.199], [0.537, 2.181, 9.953], [6.505, 8.586, 5.527], [0.205, 6.166, 6.279], [4.768, 10.139, 0.547], [8.961, 3.8, 9.869], [7.762, 0.173, 10.101], [4.377, 6.787, 4.766], [5.8, 0.115, 6.913], [6.973, 1.151, 4.485], [3.015, 2.811, 8.505], [6.691, 2.567, 6.754], [8.954, 4.057, 7.083], [4.521, 0.545, 3.133], [4.115, 8.242, 8.79], [2.86, 9.09, 3.53], [1.728, 10.112, 10.083], [5.125, 2.203, 1.141], [8.756, 1.992, 8.548], [9.038, 0.72, 6.222], [1.361, 0.885, 4.975], [0.451, 4.953, 8.926], [4.133, 1.968, 5.638], [6.993, 8.858, 8.201], [8.116, 6.309, 5.566], [8.98, 7.864, 0.421], [7.409, 3.676, 3.472], [10.052, 5.412, 3.985], [9.67, 7.233, 8.599], [2.316, 2.992, 3.449], [7.119, 10.328, 2.008], [8.184, 7.685, 3.404], [8.028, 5.102, 1.339], [1.099, 1.202, 7.728], [2.246, 0.55, 2.042], [3.728, 0.366, 8.755], [5.629, 5.763, 2.744], [5.478, 8.618, 3.234], [3.172, 8.252, 1.066], [0.089, 5.381, 1.334], [9.529, 10.035, 8.395], [9.557, 10.386, 3.622], [5.739, 6.88, 7.156], [9.273, 8.538, 6.237], [3.084, 5.267, 1.412], [0.256, 8.247, 2.644], [2.788, 2.622, 0.466], [0.919, 3.454, 6.332], [5.608, 4.534, 10.401], [9.973, 2.384, 1.956], [2.145, 6.54, 3.639], [1.01, 8.748, 5.124], [3.07, 5.631, 8.644]], "Ta": [[5.231, 8.701, 7.339], [3.452, 2.012, 2.134]], "Ti": [[8.833, 1.289, 4.554], [4.198, 9.347, 2.242], [2.812, 7.831, 4.971], [2.302, 2.58, 5.233], [10.018, 4.505, 5.679], [2.067, 1.325, 9.289], [6.413, 0.825, 0.661], [3.423, 9.37, 10.016]], "Zr": [[0.267, 10.019, 6.697], [3.716, 4.267, 9.933], [9.345, 4.117, 2.58], [7.665, 0.417, 8.008], [3.763, 5.204, 3.483], [8.692, 9.082, 1.976], [4.73, 1.898, 7.703], [9.327, 5.786, 10.193], [4.229, 5.488, 6.782], [7.277, 3.714, 8.499], [9.883, 7.398, 4.653], [1.577, 6.708, 1.584], [5.543, 10.202, 4.725], [1.255, 6.65, 8.056]]}}, "structure_relaxed_by_dft": {"cubic_cell_side_angstrom": 10.514, "positions_angstrom": {"Hf": [[6.479, 6.82, 4.333], [1.072, 10.079, 3.339], [10.455, 3.125, 8.228], [6.063, 3.073, 4.867], [10.416, 8.943, 9.792], [8.035, 7.243, 7.374], [9.271, 1.64, 0.248], [6.317, 3.997, 1.687]], "O": [[6.181, 1.756, 9.107], [3.207, 4.37, 5.411], [7.664, 5.722, 8.738], [3.976, 9.207, 5.875], [9.585, 2.962, 4.538], [5.835, 4.95, 5.352], [7.5, 2.358, 0.989], [2.688, 6.944, 6.576], [1.174, 8.741, 7.957], [9.999, 10.271, 0.876], [1.114, 7.283, 10.196], [5.078, 4.033, 7.986], [4.767, 3.331, 3.206], [0.532, 2.184, 9.951], [6.486, 8.58, 5.522], [0.181, 6.174, 6.288], [4.753, 10.137, 0.542], [8.955, 3.788, 9.87], [7.775, 0.169, 10.089], [4.373, 6.768, 4.778], [5.786, 0.117, 6.896], [6.95, 1.151, 4.487], [2.996, 2.827, 8.48], [6.685, 2.563, 6.762], [8.936, 4.059, 7.09], [4.504, 0.528, 3.113], [4.104, 8.245, 8.751], [2.855, 9.073, 3.496], [1.721, 10.114, 10.066], [5.13, 2.205, 1.157], [8.761, 1.992, 8.545], [9.027, 0.734, 6.199], [1.359, 0.891, 4.962], [0.441, 4.953, 8.921], [4.136, 1.942, 5.619], [7.007, 8.862, 8.183], [8.105, 6.303, 5.566], [8.974, 7.848, 0.426], [7.41, 3.645, 3.471], [10.041, 5.42, 3.993], [9.671, 7.247, 8.599], [2.318, 3.008, 3.453], [7.084, 10.323, 1.991], [8.167, 7.678, 3.404], [8.029, 5.092, 1.35], [1.09, 1.221, 7.724], [2.213, 0.569, 2.049], [3.725, 0.388, 8.767], [5.621, 5.741, 2.742], [5.477, 8.577, 3.23], [3.187, 8.233, 1.046], [0.103, 5.362, 1.343], [9.534, 10.042, 8.396], [9.529, 10.368, 3.618], [5.756, 6.864, 7.162], [9.26, 8.544, 6.233], [3.094, 5.248, 1.401], [0.25, 8.226, 2.652], [2.802, 2.601, 0.453], [0.912, 3.468, 6.324], [5.644, 4.497, 10.37], [9.95, 2.355, 1.977], [2.153, 6.528, 3.638], [1.017, 8.752, 5.115], [3.072, 5.634, 8.634]], "Ta": [[5.249, 8.693, 7.319], [3.441, 2.006, 2.144]], "Ti": [[8.817, 1.3, 4.526], [4.213, 9.309, 2.218], [2.807, 7.835, 4.961], [2.285, 2.575, 5.24], [9.989, 4.523, 5.679], [2.07, 1.349, 9.299], [6.398, 0.843, 0.628], [3.414, 9.369, 9.986]], "Zr": [[0.268, 10.026, 6.697], [3.728, 4.27, 9.923], [9.353, 4.112, 2.585], [7.672, 0.425, 7.988], [3.761, 5.18, 3.497], [8.656, 9.073, 1.971], [4.727, 1.901, 7.692], [9.321, 5.789, 10.191], [4.231, 5.497, 6.778], [7.266, 3.714, 8.527], [9.867, 7.403, 4.648], [1.588, 6.693, 1.586], [5.521, 10.205, 4.719], [1.256, 6.652, 8.059]]}}, "run_times": ["melt and quench on the learned potential PET-MAD-S 1.6 (with VASP's single points, to correct its pressure), 6 runs (97 to 100 atoms): 6,951 to 10,105 s each on 4 vCPUs (AMD EPYC).", "r²SCAN+rVV10 relaxation in VASP, 6 runs (97 to 100 atoms): 329 to 1,060 s each on 16 vCPUs (AMD EPYC).", "r²SCAN response to a field in VASP, 4 runs (97 to 100 atoms): 1,840 to 2,163 s each on 16 vCPUs (AMD EPYC).", "r²SCAN+rVV10 force constants in VASP, 4 runs (97 to 100 atoms): 557 to 1,062 s each on 16 vCPUs (AMD EPYC).", "r²SCAN+rVV10 elastic constants in VASP, 6 runs (97 to 100 atoms): 938 to 2,157 s each on 16 vCPUs (AMD EPYC, Intel Xeon).", "HSE06 levels in VASP, 4 runs (97 to 100 atoms): 136 to 306 s each on 16 vCPUs (AMD EPYC).", "r²SCAN optical spectrum in VASP, 4 runs (97 to 100 atoms): 542 to 1,339 s each on 16 vCPUs (AMD EPYC, Intel Xeon)."]}